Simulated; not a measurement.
{"formula": "LaB6", "space_group": "Pm-3m", "property": "surface energy and work function", "of": {"face": "(1 1 1)", "termination": "3 B, with La at 0.48 Å beneath it as cut"}, "method": {"name": "r²SCAN on a slab", "program": "dft", "known_error": "In our r²SCAN tests, work functions were 0.2 eV too low on average and up to 0.7 (37 faces of 16 crystals), and five elements' mean surface energies within 21% of measurement; compounds' are untested."}, "notes": ["The surface stress is rough: in our test on one face of a metal, it went from 0.8 to 1.9 N/m with the mesh and the thickness.", "The cut breaks 40.2 La–B (3.05 Å) and 20.1 B–B (1.76 Å) bonds per nm², for the two new faces together.", "The slab is bare and stoichiometric. A learned potential (PET-OMat) chose its cut and starting positions, from which r²SCAN relaxed it. A reconstruction may have been missed, and no other thickness was tried."], "structure": {"cell": {"a": 4.153}, "sites": [["La", "1a", 0, 0, 0], ["B", "6f", 0.2, 0.5, 0.5]], "relaxed_in": "r²SCAN", "starting_structure": "a measured one from the Crystallography Open Database", "slab": {"atoms": 35, "thickness_A": 12.0, "surface_cell": {"a": 5.87, "b": 5.87, "gamma": 60.0}}}, "values": {"surface_energy_J_per_m2": 1.63, "work_function_eV": 3.81, "tensile_surface_stress_averaged_over_directions_N_per_m": 0.7, "outer_atoms_move_out_from_slab_middle_A": {"B": -0.14}}, "measured": ["The measured work function is about 2.66 eV, by thermionic emission (quoted by Zhukova et al., arXiv:1811.00104, 2018).", "The measured work function is 2.57 eV, on the (100) face, at room temperature, by field-emission retarding potential, on a single crystal (Swanson et al., RADC-TR-82-12, 1982).", "The measured work function is 2.65 eV, on the (110) face, of composition LaB₅.₈₆, at room temperature, by field-emission retarding potential, on a single crystal (Swanson et al., RADC-TR-82-12, 1982).", "The measured work function is 2.2 ± 0.1 eV, for the clean (210) face, at room temperature, by ultraviolet spectroscopy, on a single crystal (from a paper on the web site osti.gov).", "A measured value depends on the face, and on how clean and flat the surface was.", "Measured: work function 2.8 eV (single crystal, (111) face, 300 K, field-emission retarding potential)."], "ground_state": {"method": "r²SCAN", "program": "dft", "energy_above_hull_meV_per_atom": 0, "magnetic_order": "none"}, "run_times": {"this_property": ["The learned potential PET-OMat, first guess at the structure, which DFT may not use (7 atoms): 9 s on 4 vCPUs (AMD EPYC).", "The learned potential PET-OMat, screening and relaxations of candidate slabs, 3 runs (at most 112 atoms): from 66 s (1 face) to 3.2 min (7 faces) on 16 vCPUs (AMD EPYC), summing to 5.5 min.", "r²SCAN relaxation in a fixed cell, 4 runs (cell with vacuum): from 11 s (35 atoms, 49 k-points, 4 steps) to 28 s (56 atoms, 35 k-points, 5 steps) on 16 vCPUs (AMD EPYC), summing to 69 s.", "r²SCAN single point, 6 runs: from 10 s (35 atoms, 100 k-points, cell with vacuum) to 33 s (56 atoms, 70 k-points, cell with vacuum) on 16 vCPUs (AMD EPYC), summing to 1.7 min.", "r²SCAN single point, 2 runs (7 atoms): 12 s (3,136 k-points) and 25 s (2,800 k-points) on 4 vCPUs (AMD EPYC).", "Together these used 2.3 vCPU-hours.", "These runs were for 4 cuts of its faces together."]}}